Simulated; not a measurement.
{"formula": "LiInGeO4", "space_group": "Pnma", "property": "infrared spectrum", "method": {"name": "r²SCAN, from the harmonic vibrations at Γ and the Born charges", "program": "dft", "known_error": "In our tests of r²SCAN on 200 measured infrared and Raman lines of 41 crystals, half of the frequencies were within 1.6% and nine in ten within 7%, soft ones worst, but no intensity was compared with a measurement."}, "notes": ["By symmetry, the optical modes are 11Ag + 7B1g + 11B2g + 7B3g, seen in Raman spectra alone; 13B1u + 9B2u + 13B3u, seen in infrared spectra alone; and 10Au, seen in neither.", "Only a few kinds of bond are examined in naming a mode's motion, so it may also stretch others.", "The lines are at their harmonic, transverse frequencies. Stability away from Γ wasn't calculated. Intensities are areas, averaged over directions and for a mole of the formula as it's written. A relative one has the largest as 100, and is null where symmetry forbids the line. Brackets give the direction of the field that is absorbed. Only the main shares of the kinetic energy are given.", "The remaining notes are on the crystal's structure and ground state.", "The gap in r²SCAN is typically 20 to 30% too narrow, by our tests."], "values": {"infrared_active_lines": 35, "strongest_line_cm-1": 648, "its_intensity_km_per_mol": 592, "total_intensity_km_per_mol": 4080, "highest_polar_longitudinal_frequency_cm-1": 854, "lines": [{"frequency_cm-1": 77, "symmetry": "Ag", "relative_intensity": null, "raman_active": true, "kinetic_energy": "In 62%, O 19%, Ge 18%"}, {"frequency_cm-1": 81, "symmetry": "Au", "relative_intensity": null, "raman_active": false, "kinetic_energy": "Ge 38%, Li 22%, O 21%"}, {"frequency_cm-1": 81, "symmetry": "B3g", "relative_intensity": null, "raman_active": true, "kinetic_energy": "In 69%, Ge 17%"}, {"frequency_cm-1": 120, "symmetry": "B1g", "relative_intensity": null, "raman_active": true, "kinetic_energy": "Ge 45%, In 31%, O 24%"}, {"frequency_cm-1": 122, "symmetry": "B2u (∥ b)", "relative_intensity": 0, "raman_active": false, "kinetic_energy": "Li 76%, O 17%"}, {"frequency_cm-1": 125, "symmetry": "B2g", "relative_intensity": null, "raman_active": true, "kinetic_energy": "In 63%, Ge 25%"}, {"frequency_cm-1": 126, "symmetry": "Ag", "relative_intensity": null, "raman_active": true, "kinetic_energy": "In 57%, Ge 29%"}, {"frequency_cm-1": 126, "symmetry": "B3u (∥ a)", "relative_intensity": 0, "raman_active": false, "kinetic_energy": "Ge 56%, O 24%", "motion": "shifts GeO₄ groups"}, {"frequency_cm-1": 137, "symmetry": "B3g", "relative_intensity": null, "raman_active": true, "kinetic_energy": "O 91%", "motion": "turns GeO₄ groups"}, {"frequency_cm-1": 143, "symmetry": "B1u (∥ c)", "relative_intensity": 0, "raman_active": false, "kinetic_energy": "In 74%"}, {"frequency_cm-1": 145, "symmetry": "Au", "relative_intensity": null, "raman_active": false, "kinetic_energy": "Li 57%, O 21%"}, {"frequency_cm-1": 145, "symmetry": "B2g", "relative_intensity": null, "raman_active": true, "kinetic_energy": "In 39%, Ge 32%, O 29%", "motion": "shifts GeO₄ groups"}, {"frequency_cm-1": 158, "symmetry": "B1g", "relative_intensity": null, "raman_active": true, "kinetic_energy": "O 91%", "motion": "turns GeO₄ groups"}, {"frequency_cm-1": 159, "symmetry": "B3u (∥ a)", "relative_intensity": 1, "raman_active": false, "kinetic_energy": "In 74%"}, {"frequency_cm-1": 171, "symmetry": "B1u (∥ c)", "relative_intensity": 3, "raman_active": false, "kinetic_energy": "Ge 40%, In 40%"}, {"frequency_cm-1": 171, "symmetry": "B2u (∥ b)", "relative_intensity": 27, "raman_active": false, "kinetic_energy": "O 41%, In 39%, Ge 15%"}, {"frequency_cm-1": 176, "symmetry": "Au", "relative_intensity": null, "raman_active": false, "kinetic_energy": "In 48%, O 36%"}, {"frequency_cm-1": 183, "symmetry": "Ag", "relative_intensity": null, "raman_active": true, "kinetic_energy": "Ge 35%, O 34%, In 31%", "motion": "shifts GeO₄ groups"}, {"frequency_cm-1": 196, "symmetry": "B3g", "relative_intensity": null, "raman_active": true, "kinetic_energy": "Ge 45%, O 29%, In 25%"}, {"frequency_cm-1": 199, "symmetry": "Au", "relative_intensity": null, "raman_active": false, "kinetic_energy": "O 79%"}, {"frequency_cm-1": 199, "symmetry": "B1g", "relative_intensity": null, "raman_active": true, "kinetic_energy": "In 57%, O 31%"}, {"frequency_cm-1": 200, "symmetry": "B3u (∥ a)", "relative_intensity": 31, "raman_active": false, "kinetic_energy": "Li 66%, O 16%"}, {"frequency_cm-1": 200, "symmetry": "B2g", "relative_intensity": null, "raman_active": true, "kinetic_energy": "Ge 41%, In 36%, O 23%"}, {"frequency_cm-1": 205, "symmetry": "B2u (∥ b)", "relative_intensity": 3, "raman_active": false, "kinetic_energy": "O 55%, Ge 25%, Li 16%"}, {"frequency_cm-1": 213, "symmetry": "B1u (∥ c)", "relative_intensity": 2, "raman_active": false, "kinetic_energy": "Ge 62%, O 20%, In 16%", "motion": "shifts GeO₄ groups"}, {"frequency_cm-1": 231, "symmetry": "Ag", "relative_intensity": null, "raman_active": true, "kinetic_energy": "Ge 46%, In 38%, O 16%"}, {"frequency_cm-1": 240, "symmetry": "B1u (∥ c)", "relative_intensity": 1, "raman_active": false, "kinetic_energy": "Li 75%"}, {"frequency_cm-1": 244, "symmetry": "B2g", "relative_intensity": null, "raman_active": true, "kinetic_energy": "Ge 41%, In 38%, O 21%"}, {"frequency_cm-1": 246, "symmetry": "B3g", "relative_intensity": null, "raman_active": true, "kinetic_energy": "O 100%", "motion": "bends GeO₄ groups"}, {"frequency_cm-1": 252, "symmetry": "B2u (∥ b)", "relative_intensity": 11, "raman_active": false, "kinetic_energy": "Li 52%, O 46%"}, {"frequency_cm-1": 261, "symmetry": "Au", "relative_intensity": null, "raman_active": false, "kinetic_energy": "Li 61%, O 31%"}, {"frequency_cm-1": 275, "symmetry": "B1g", "relative_intensity": null, "raman_active": true, "kinetic_energy": "O 94%"}, {"frequency_cm-1": 276, "symmetry": "B3u (∥ a)", "relative_intensity": 0, "raman_active": false, "kinetic_energy": "In 34%, O 30%, Ge 30%"}, {"frequency_cm-1": 288, "symmetry": "B1u (∥ c)", "relative_intensity": 36, "raman_active": false, "kinetic_energy": "O 50%, Li 50%"}, {"frequency_cm-1": 293, "symmetry": "Ag", "relative_intensity": null, "raman_active": true, "kinetic_energy": "O 88%", "motion": "turns GeO₄ groups"}, {"frequency_cm-1": 302, "symmetry": "Au", "relative_intensity": null, "raman_active": false, "kinetic_energy": "Li 59%, O 30%"}, {"frequency_cm-1": 302, "symmetry": "B2u (∥ b)", "relative_intensity": 54, "raman_active": false, "kinetic_energy": "Li 64%, O 29%"}, {"frequency_cm-1": 312, "symmetry": "B3u (∥ a)", "relative_intensity": 22, "raman_active": false, "kinetic_energy": "Li 45%, O 44%"}, {"frequency_cm-1": 329, "symmetry": "B2u (∥ b)", "relative_intensity": 1, "raman_active": false, "kinetic_energy": "O 82%"}, {"frequency_cm-1": 331, "symmetry": "B2g", "relative_intensity": null, "raman_active": true, "kinetic_energy": "O 85%", "motion": "turns GeO₄ groups"}, {"frequency_cm-1": 337, "symmetry": "Au", "relative_intensity": null, "raman_active": false, "kinetic_energy": "O 78%"}, {"frequency_cm-1": 349, "symmetry": "B3u (∥ a)", "relative_intensity": 46, "raman_active": false, "kinetic_energy": "O 46%, Li 46%"}, {"frequency_cm-1": 362, "symmetry": "B1u (∥ c)", "relative_intensity": 60, "raman_active": false, "kinetic_energy": "O 54%, Li 43%"}, {"frequency_cm-1": 376, "symmetry": "B2u (∥ b)", "relative_intensity": 0, "raman_active": false, "kinetic_energy": "Li 70%, O 24%"}, {"frequency_cm-1": 377, "symmetry": "Au", "relative_intensity": null, "raman_active": false, "kinetic_energy": "Li 51%, O 40%"}, {"frequency_cm-1": 380, "symmetry": "B3u (∥ a)", "relative_intensity": 14, "raman_active": false, "kinetic_energy": "Li 53%, O 39%"}, {"frequency_cm-1": 388, "symmetry": "B2g", "relative_intensity": null, "raman_active": true, "kinetic_energy": "O 97%", "motion": "bends GeO₄ groups"}, {"frequency_cm-1": 389, "symmetry": "B1g", "relative_intensity": null, "raman_active": true, "kinetic_energy": "O 82%", "motion": "stretches In–O"}, {"frequency_cm-1": 401, "symmetry": "B3g", "relative_intensity": null, "raman_active": true, "kinetic_energy": "O 83%, Ge 15%", "motion": "bends GeO₄ groups"}, {"frequency_cm-1": 403, "symmetry": "Ag", "relative_intensity": null, "raman_active": true, "kinetic_energy": "O 94%", "motion": "bends GeO₄ groups"}, {"frequency_cm-1": 404, "symmetry": "B1u (∥ c)", "relative_intensity": 0, "raman_active": false, "kinetic_energy": "Li 72%, O 22%"}, {"frequency_cm-1": 410, "symmetry": "Au", "relative_intensity": null, "raman_active": false, "kinetic_energy": "O 79%, Li 15%", "motion": "stretches In–O"}, {"frequency_cm-1": 417, "symmetry": "B3u (∥ a)", "relative_intensity": 5, "raman_active": false, "kinetic_energy": "O 52%, Li 42%"}, {"frequency_cm-1": 426, "symmetry": "B1g", "relative_intensity": null, "raman_active": true, "kinetic_energy": "O 93%", "motion": "bends GeO₄ groups"}, {"frequency_cm-1": 426, "symmetry": "B1u (∥ c)", "relative_intensity": 13, "raman_active": false, "kinetic_energy": "O 86%", "motion": "bends GeO₄ groups"}, {"frequency_cm-1": 438, "symmetry": "Ag", "relative_intensity": null, "raman_active": true, "kinetic_energy": "O 84%", "motion": "bends GeO₄ groups"}, {"frequency_cm-1": 463, "symmetry": "B2u (∥ b)", "relative_intensity": 29, "raman_active": false, "kinetic_energy": "O 94%", "motion": "stretches In–O"}, {"frequency_cm-1": 466, "symmetry": "B3g", "relative_intensity": null, "raman_active": true, "kinetic_energy": "O 96%", "motion": "stretches In–O"}, {"frequency_cm-1": 477, "symmetry": "B2g", "relative_intensity": null, "raman_active": true, "kinetic_energy": "O 79%", "motion": "bends GeO₄ groups"}, {"frequency_cm-1": 484, "symmetry": "B1u (∥ c)", "relative_intensity": 2, "raman_active": false, "kinetic_energy": "O 70%, Li 20%", "motion": "bends GeO₄ groups"}, {"frequency_cm-1": 487, "symmetry": "B3u (∥ a)", "relative_intensity": 0, "raman_active": false, "kinetic_energy": "O 65%, Li 19%", "motion": "bends GeO₄ groups"}, {"frequency_cm-1": 508, "symmetry": "B1u (∥ c)", "relative_intensity": 51, "raman_active": false, "kinetic_energy": "O 68%, Ge 17%", "motion": "bends GeO₄ groups"}, {"frequency_cm-1": 511, "symmetry": "Ag", "relative_intensity": null, "raman_active": true, "kinetic_energy": "O 82%, Ge 16%", "motion": "bends GeO₄ groups"}, {"frequency_cm-1": 530, "symmetry": "B3u (∥ a)", "relative_intensity": 22, "raman_active": false, "kinetic_energy": "O 78%, Ge 15%", "motion": "bends GeO₄ groups"}, {"frequency_cm-1": 546, "symmetry": "B2g", "relative_intensity": null, "raman_active": true, "kinetic_energy": "O 87%", "motion": "bends GeO₄ groups"}, {"frequency_cm-1": 648, "symmetry": "B2u (∥ b)", "relative_intensity": 100, "raman_active": false, "kinetic_energy": "O 87%", "motion": "stretches Ge–O antisymmetrically"}, {"frequency_cm-1": 648, "symmetry": "B3g", "relative_intensity": null, "raman_active": true, "kinetic_energy": "O 86%", "motion": "stretches Ge–O antisymmetrically"}, {"frequency_cm-1": 671, "symmetry": "Au", "relative_intensity": null, "raman_active": false, "kinetic_energy": "O 85%", "motion": "stretches Ge–O antisymmetrically"}, {"frequency_cm-1": 672, "symmetry": "B1g", "relative_intensity": null, "raman_active": true, "kinetic_energy": "O 85%, Ge 15%", "motion": "stretches Ge–O antisymmetrically"}, {"frequency_cm-1": 709, "symmetry": "Ag", "relative_intensity": null, "raman_active": true, "kinetic_energy": "O 86%", "motion": "stretches Ge–O antisymmetrically"}, {"frequency_cm-1": 717, "symmetry": "B2g", "relative_intensity": null, "raman_active": true, "kinetic_energy": "O 85%", "motion": "stretches Ge–O antisymmetrically"}, {"frequency_cm-1": 740, "symmetry": "B3u (∥ a)", "relative_intensity": 59, "raman_active": false, "kinetic_energy": "O 90%", "motion": "stretches Ge–O"}, {"frequency_cm-1": 752, "symmetry": "B1u (∥ c)", "relative_intensity": 5, "raman_active": false, "kinetic_energy": "O 92%", "motion": "stretches Ge–O"}, {"frequency_cm-1": 768, "symmetry": "B3u (∥ a)", "relative_intensity": 20, "raman_active": false, "kinetic_energy": "O 95%", "motion": "stretches Ge–O"}, {"frequency_cm-1": 771, "symmetry": "Ag", "relative_intensity": null, "raman_active": true, "kinetic_energy": "O 98%", "motion": "stretches Ge–O"}, {"frequency_cm-1": 772, "symmetry": "B1u (∥ c)", "relative_intensity": 50, "raman_active": false, "kinetic_energy": "O 90%", "motion": "stretches Ge–O"}, {"frequency_cm-1": 774, "symmetry": "B2g", "relative_intensity": null, "raman_active": true, "kinetic_energy": "O 96%", "motion": "stretches Ge–O"}, {"frequency_cm-1": 789, "symmetry": "Ag", "relative_intensity": null, "raman_active": true, "kinetic_energy": "O 85%", "motion": "stretches Ge–O antisymmetrically"}, {"frequency_cm-1": 798, "symmetry": "B3u (∥ a)", "relative_intensity": 13, "raman_active": false, "kinetic_energy": "O 83%, Ge 16%", "motion": "stretches Ge–O antisymmetrically"}, {"frequency_cm-1": 806, "symmetry": "B2g", "relative_intensity": null, "raman_active": true, "kinetic_energy": "O 87%", "motion": "stretches Ge–O antisymmetrically"}, {"frequency_cm-1": 839, "symmetry": "B1u (∥ c)", "relative_intensity": 6, "raman_active": false, "kinetic_energy": "O 81%, Ge 16%", "motion": "stretches Ge–O antisymmetrically"}]}, "structure": {"cell": {"a": 10.738, "b": 6.088, "c": 4.999}, "sites": [["Li", "4a", 0, 0, 0], ["In", "4c", 0.2282, 0.25, 0.4912], ["Ge", "4c", 0.4135, 0.25, 0.9395], ["O", "4c", 0.0599, 0.25, 0.712], ["O", "4c", 0.4064, 0.25, 0.2847], ["O", "8d", 0.166, 0.5317, 0.2721]], "relaxed_in": "r²SCAN", "starting_structure": "a calculated one from the Materials Project"}, "ground_state": {"method": "r²SCAN", "program": "dft", "energy_above_hull_meV_per_atom": 0, "magnetic_order": "none"}, "notes_on_the_results": {"notes": ["The Born charges, as means over directions and each element's atoms, are 1.13 for Li, 3.37 for In, 3.12 for Ge and −1.91 for O. A line's dipole needn't follow from the mean Born charges, since their principal values run from −2.61 to −1.35 for O."]}, "run_times": {"this_property": ["r²SCAN DFPT Γ-point phonons, permittivity and Born charges with their ground state (28 atoms, 36 k-points, further k-points of its own for the field's response): 67 s on 16 vCPUs (AMD EPYC)."]}}